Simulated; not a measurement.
{"formula": "YCu2Zn2", "space_group": "P4/nmm", "property": "Bader charges", "method": {"name": "r²SCAN, with Bader's analysis of the density", "program": "our DFT code", "known_error": "In our tests on over 100 crystals, our DFT code's and VASP's mean charges of an element differed by 0.01 e in the median, and by about 0.3 e at most, in perchlorates, where our DFT code's match a calculation with all the electrons."}, "notes": ["Sites are numbered by element in the order of the structure's list, and are given only where an element's atoms differ by 0.05 e or more.", "A Bader charge is not an oxidation state: in a salt it's usually smaller, and in an alloy it also counts how the atoms share the space.", "Our own script averages the atoms' charges, and gives any maximum of the density on a bond between two like atoms of a non-metal or metalloid to those atoms.", "Electrons between the atoms, as in an electride, count as an atom's unless the density has a maximum there."], "structure": {"origin_choice": 2, "cell": {"a": 3.933, "c": 10.746}, "sites": [["Y", "2c", 0.25, 0.25, 0.2524], ["Cu", "2a", 0.75, 0.25, 0], ["Cu", "2c", 0.25, 0.25, 0.6413], ["Zn", "2b", 0.75, 0.25, 0.5], ["Zn", "2c", 0.25, 0.25, 0.866]], "relaxed_in": "r²SCAN", "starting_structure": "a calculated one from the Alexandria database"}, "values": {"mean_charges_e": {"Y": 1.73, "Cu": -0.59, "Zn": -0.28}, "charges_of_unlike_sites_e": {"Cu1": -0.37, "Cu2": -0.8, "Zn1": -0.15, "Zn2": -0.41}, "mean_basin_volumes_Å3": {"Y": 15.9, "Cu": 17.0, "Zn": 16.6}}, "ground_state": {"method": "r²SCAN", "program": "our DFT code", "energy_above_hull_meV_per_atom": 67, "magnetic_order": "none"}, "run_times": {"this_property": ["Our DFT code, r²SCAN single point with Bader charges (10 atoms, 576 k-points): 49 s on 4 vCPUs (Intel Xeon)."]}}